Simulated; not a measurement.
{"formula": "NaMnF3", "space_group": "R3c", "property": "magnetocrystalline anisotropy and orbital moments", "method": {"name": "r²SCAN with spin–orbit coupling, in the projected form, by second variation, without the spins' canting", "program": "dft", "known_error": "On insulators with first-row d³ or high-spin d⁵ ions in our tests, it missed the measured anisotropy by up to 0.35 meV per magnetic atom. On eight of those in the DFT code, second variation missed by up to 0.13 meV, which was half of that crystal's measured value, and gave the wrong sign for one with a tiny anisotropy. r²SCAN has no unique form for spins that can tilt. On 60 random magnets with small cells, in the DFT code but with older PAW data and coarser k-meshes, the spin–orbit part in its multicollinear form, which we trust less, differed from the projected form's by a median of 21%, and had the other sign for 6."}, "notes": ["In the calculated order, spins are opposed in all of the Mn–Mn pairs at 4.03 Å and in none at 5.59 Å. The real crystal's pattern can be another.", "Spin–orbit coupling is added to the collinear state by second variation. In r²SCAN the spin moments within atomic spheres are Mn ±4.21 μB. This calculation leaves out the U, so its moments and gap differ from the ground state's. Without spin–orbit coupling, and on a rough k-mesh, the gap is about 3.3 eV.", "The anisotropy is for 0 K, and includes the dipolar energy. We haven't tested the orbital moments against measurements.", "The remaining notes are on the crystal's structure and ground state.", "In our tests on five chlorides and bromides, the gap in r²SCAN with a U was up to 1.5 eV too narrow. We have tested no fluoride, whose gap may be several eV too narrow.", "r²SCAN+U can choose the wrong magnetic order, or give one to a crystal that really has none."], "caution": "Some of these results are doubtful; see the notes after them.", "structure": {"cell": {"a": 5.587, "c": 14.459}, "sites": [["Na", "6a", 0, 0, 0], ["Mn", "6a", 0, 0, 0.2147], ["F", "18b", 0.0593, 0.353, 0.2852]], "relaxed_in": "r²SCAN+U (U = 1.7 eV on Mn)", "starting_structure": "a calculated one from the Open Quantum Materials Database"}, "values": {"anisotropy_constant_MJ_per_m3": -0.015, "anisotropy_energy_meV_per_magnetic_atom": -0.0062, "easy_plane_at_right_angles_to": "c", "direction_is_clear_of_the_known_error": false, "orbital_moments_μB": {"spins along c": {"Mn": 0.002}, "spins along a": {"Mn": 0.002}}}, "ground_state": {"method": "r²SCAN+U", "program": "dft", "energy_above_hull_meV_per_atom": 0, "magnetic_order": "antiferromagnetic"}, "notes_on_the_results": {"notes": ["The spins come out lying in the plane at right angles to c. Along c they cost 0.0062 meV per magnetic atom more, so K = −0.0154 MJ/m³. K is less than semilocal functionals usually miss by in an insulator, so which direction is easier isn't settled.", "In meV per magnetic atom, the energy along a less that along c is made of +0.0010 from spin–orbit coupling in second variation and −0.0073 from the dipolar fields between the atoms (without a sample's shape). Half the change in each element's spin–orbit energy is Na +0.0000, Mn −0.0005, F +0.0013. That splits what two elements cause together equally between them, and would add up to the first part if second order were exact.", "Orbital moments are means over a site's atoms, projected on orthogonalised (Löwdin) atomic orbitals, in second variation, and positive where parallel to the atom's spin.", "The dipolar part is summed over the spin density of the run without spin–orbit coupling. It leaves out each atom's field on itself, taking an atom to be all the points that lie nearest to it. With touching spheres as the atoms, it would be −0.0048 meV per magnetic atom, in place of −0.0073.", "In its projected form, r²SCAN sees the spin density only along the direction that is being tested, so a tilt of the spins away from that direction has no exchange field. Symmetry lets the spins cant when they lie along some of these directions. The projected form leaves out the energy of that canting, which can exceed the whole anisotropy, and reverse its sign. Second variation in the multicollinear form, which includes canting but can also give an ion a false anisotropy, above all one of spin ½, would make the whole energy along a less that along c −0.0085 meV per magnetic atom, in place of −0.0062.", "The finest k-mesh has 512 points, with a smearing of 0.05 eV. The directions are compared by their free energies at that smearing. The PAW data and the cutoff, of 627 eV, are the defaults of the DFT code."]}, "run_times": {"this_property": ["r²SCAN single point (10 atoms, 4×4×4 k-mesh, spin-polarised): 9 s on 4 vCPUs (Intel Xeon).", "NumPy and SciPy, dipolar sum over the spin density: 6 s on 4 vCPUs (Intel Xeon).", "r²SCAN single point with force-theorem magnetic anisotropy, continued from the converged state, 2 runs (10 atoms, 4×4×4 k-mesh, 8×8×8 k-mesh for the non-self-consistent bands, spin-polarised): 70 to 93 s each on 4 vCPUs (Intel Xeon).", "Together these used 12 vCPU-minutes."]}}